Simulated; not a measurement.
{"formula": "LaGdCu2O2S2", "space_group": "P4mm", "property": "electric field gradients and quadrupole couplings", "method": {"name": "r²SCAN", "program": "dft", "known_error": "In our tests on 74 crystals, none a known magnet or with a U, 83 quadrupole couplings lay typically 10% from the measured ones, but small ones can be far off, and in four salts with nearly degenerate d orbitals Fe's Mössbauer splittings were mostly 1.6 to 3 times too large."}, "notes": ["The gradients are for atoms at rest. Vzz is the tensor's principal value of largest size. A coupling is the size of eQVzz/h, for the isotope's tabulated quadrupole moment Q (Stone, IAEA, INDC(NDS)-0833, 2021). A site's number counts its element's sites in the structure's order.", "Spin–orbit coupling is left out, which can move the gradients at and beside Gd. In our tests it moved some heavy elements' by next to nothing, and Bi's in Bi₂Se₃ by over half.", "The gradient at Gd is less sure than the known error says: in our tests on three metals, Gd's was 0.4 to 1.6 times the measured one.", "The gradients are those of the magnetic state, whose order, uneven filling of the orbitals or slight distortion can give a site a gradient or an asymmetry that the structure's symmetry forbids. Where it makes a site's atoms differ, the largest is given. An NQR line leaves out the hyperfine field of that order, which would split it.", "The remaining notes are on the crystal's structure and ground state.", "r²SCAN binds monovalent Cu in oxides too weakly against divalent Cu and the metal, by about 0.1 eV for each Cu atom in our test against measurement. So it makes Cu₂O unstable against CuO and Cu, though the real one is stable.", "The gap in r²SCAN is typically 20 to 30% too narrow, by our tests.", "r²SCAN can choose the wrong magnetic order, or give one to a crystal that really has none."], "values": {"sites": {"La": {"Vzz_1e21_V_per_m2": 3.53, "asymmetry": 0.0, "isotope": "139La", "quadrupole_coupling_size_MHz": 17.6, "highest_NQR_line_MHz": 3.77}, "Gd": {"Vzz_1e21_V_per_m2": 14.8, "asymmetry": 0.0, "isotope": "155Gd", "quadrupole_coupling_size_MHz": 453, "highest_NQR_line_MHz": 227}, "Cu": {"Vzz_1e21_V_per_m2": -0.93, "asymmetry": 0.04, "Vzz_axis": "at right angles to c", "isotope": "63Cu", "quadrupole_coupling_size_MHz": 4.93, "highest_NQR_line_MHz": 2.47}, "O": {"Vzz_1e21_V_per_m2": -1.33, "asymmetry": 0.45, "isotope": "17O", "quadrupole_coupling_size_MHz": 0.822, "highest_NQR_line_MHz": 0.238}, "S1": {"Vzz_1e21_V_per_m2": -2.07, "asymmetry": 0.0, "isotope": "33S", "quadrupole_coupling_size_MHz": 3.47, "highest_NQR_line_MHz": 1.73}, "S2": {"Vzz_1e21_V_per_m2": -0.019, "asymmetry": 0.0, "isotope": "33S", "quadrupole_coupling_size_MHz": 0.032, "highest_NQR_line_MHz": 0.016}}}, "structure": {"cell": {"a": 3.913, "c": 8.454}, "sites": [["La", "1a", 0, 0, 0], ["Gd", "1b", 0.5, 0.5, 0.2896], ["Cu", "2c", 0.5, 0, 0.6402], ["O", "2c", 0.5, 0, 0.1549], ["S", "1a", 0, 0, 0.4798], ["S", "1b", 0.5, 0.5, 0.808]], "relaxed_in": "r²SCAN", "starting_structure": "a calculated one from the Open Quantum Materials Database"}, "ground_state": {"method": "r²SCAN", "program": "dft", "energy_above_hull_meV_per_atom": 15, "magnetic_order": "antiferromagnetic"}, "notes_on_the_results": {"notes": ["Among the atoms of Cu, Vzz lies along 2 different directions.", "By Löwdin's projections, Cu's d orbitals hold 9.82 electrons, and dxy + dx²−y² − (dxz + dyz)/2 − dz² is 0.00, with z along the axis of Vzz. These counts move charge from anions to cations, so they compare only between sites with like neighbours, and to about 0.03 electron. A positive imbalance makes Vzz more positive, but uneven p orbitals, which aren't counted, often outweigh it."]}, "run_times": {"this_property": ["r²SCAN single point with electric field gradients (16 atoms, 150 k-points, spin-polarised): 4.7 min on 4 vCPUs (Intel Xeon).", "r²SCAN single point (16 atoms, 150 k-points, spin-polarised): 4.3 min on 4 vCPUs (Intel Xeon).", "Together these used 36 vCPU-minutes."]}}